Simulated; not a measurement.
{"subject": "A step of wet etching: the Si–Si bond of Si(SiH₃)₂(OH)–SiH₃, attacked in water by F⁻, with 2 further water molecules", "context": "The cluster is a free molecule that stands for one site of silicon, with no lattice to hold it. The etchant is met in ammonium fluoride and buffered HF. Clusters and etchants are crossed systematically, so this needn't be a workable etch, and one step's rate isn't a film's etch rate.", "cluster_smiles": "O[Si:1]([SiH3])([SiH3])[SiH3:2]", "etchant_smiles": "[F-:3]", "numbered_atoms": "1 is the centre, 2 leaves it, and 3 or an atom like it attacks. Protons on N, O, S and halogens are free to move, so the names are of the starting forms.", "total_charge": -1, "method": {"search": "A learned potential (OrbMol-v2), with a correction for the solvent that we fitted to DFT, searched at random for the complexes, intermediates and saddles, with protons passing directly or by way of the other molecules. It kept only paths on which the named etchant breaks the named bond, though a water may bind the centre too, and which leave the cluster's other bonds whole. So an attack by another of the molecules, on another bond or on a capping group may be faster. Most of that search ran on a quicker network that we taught to copy the potential, which then refined the lowest. All structures are closed shells, so no path by way of radicals, or of the solid's own electrons and holes, was searched.", "structures_and_vibrations": "B3LYP-D4 in PySCF, in a C-PCM continuum of water with SMD's radii (but at least 2 Å for metals), then converged the lowest candidates, followed each saddle downhill to both its ends by relaxations in short steps, and gave the vibrations, by differences of its forces. Its basis is def2-SVP on H to F, and def2-TZVP on heavier atoms without the main groups' f functions, with diffuse functions on N, chalcogens and halogens. Every structure, vibration and energy here is from DFT or beyond. ", "energies": "Final energies are single points by PySCF, in the def2-TZVPD basis with density fitting, in SMD's continuum of water at 25 °C, with SMD18's radii for Br and I and at least 2 Å for each metal. Elements past Kr have def2's scalar-relativistic core potentials, and there is no other relativity, no spin–orbit coupling and no counterpoise correction. The second continuum is C-PCM, with 1.2 times the van der Waals radii (1.32 Å for H, and at least 2.4 Å for metals) and no surface tensions. The values in a vacuum are on the same structures. There most ions with two or more negative charges don't bind their last electrons, which only the basis holds in. CCSD(T) is a composite estimate of its basis limit in a vacuum, with ωB97M-V's solvation energy added: Hartree–Fock in quadruple zeta, MP2's correlation extrapolated from triple and quadruple zeta (both by PySCF), and Psi4's DLPNO-CCSD(T) less its local MP2 in triple zeta, with its normal cut-offs, but for a tight one on pairs and looser ones on triples. The bases are jun-cc-pV(n+d)Z for H, B to F and Al to Cl, cc-pwCVnZ for the d block, and aug-cc-pwCVnZ less its highest diffuse shell for the heavier p block, with core potentials from Cu on. The d block's outer cores and the heavier p block's d shells are correlated, and other cores are frozen. On 14 small reactions of ours, the local approximation was 0.014 eV (0.6% of their mean size) from canonical CCSD(T) on average, and at most 0.04 eV (3%), and bound every complex a little too weakly.", "charges_and_bond_orders": "Charges, Wiberg's bond orders (both in intrinsic atomic orbitals) and frontier levels are ωB97M-V's in SMD. Atoms are numbered by their lines in that point's own structure, and angles are in degrees.", "free_energies": "A free energy adds to each method's energy the zero-point and thermal terms of a rigid rotor and harmonic oscillator, with Grimme's free-rotor entropy for soft modes, at 1 mol/L. Each state is the lowest arrangement that was found for it, with no symmetry number or entropy of conformers, so values are for one bond. Changes of conformer and of hydrogen bonds, the moves of protons away from an intermediate's centre or within the reactants' and products' complexes, and a metal's uptake of water are all taken to be fast.", "barriers_and_rates": "The barrier is the largest rise in free energy along the path, from the separate reactants, their complex, or any intermediate that is reached before that rise's top. B3LYP-D4, with estimated thermal terms, judges which minima off the path are so reached. But where such a minimum seemed deep enough to raise the barrier, and its way in lay within about 30 kJ/mol of that top, ωB97M-V at 25 °C settles it for all methods. Every method's barrier is along the path that is lowest by ωB97M-V, which needn't be its own lowest. Rates are Eyring's, with no tunnelling or recrossing. The continuum is that of pure water at 25 °C at every temperature, which is a rough stand-in for a hot or concentrated bath, and its own entropy is counted in the energy. Bringing molecules together costs a gas's entropy here, so a barrier from the separate reactants probably grows too fast with temperature, by roughly 15 kJ/mol in 100 K, and these rates give no reliable activation energy."}, "known_errors": "These calculations missed their check against measurements, in every method. On 31 measured rates of molecules in water, ωB97M-V's barriers are 13 kJ/mol (17%) off on average, which is over a hundredfold in rate. It orders 49 of 53 clearly different pairs of molecules' rates rightly, but its differences are about as far off as the measured ones are large. Against 19 etch rates of Si, Ge and their compounds, each taken as one site's barrier, it's 27 kJ/mol (30%) off, and orders only 16 of 21 clear pairs rightly, so it doesn't predict selectivities. Its 22 activation energies are 30 kJ/mol (51%) too low on average. No molecule tested an oxidation, fluoride's attack on Si, or any bond of Si or Ge but Si–O, and nothing tested HfO₂, ZrO₂, a low-k film or any III–V compound but AlN. For Si–Si and Si–H bonds, ωB97M-V's barriers are 4 kJ/mol (5%) off on average against five etch rates of silicon, in baths with no oxidant. In our own tests, three new searches in place of the one, with an earlier and less thorough way of following them up, moved 102 barriers by 4 kJ/mol (6%) on average, 13 of them by over 10, and by at most 26. Converging and vibrating the structures again in a triple-zeta basis on every atom moved 21 smaller cases' barriers by 1.2 kJ/mol (1.4%) on average, and by at most 4. The forces leave out the grid's response. Adding it, on a finer grid, moved 34 structures' free energies by 0.3 kJ/mol on average (0.4% of a typical barrier), and by at most 3.", "separate_reactants": {"about": "The zero of every level is the cluster alone at 1 mol/L, and the etchant together with its waters at 1 mol/L, each in the continuum.", "cluster": {"centre": "Si2", "centre's_charge": 0.52, "centre's_neighbours": [{"atoms": "Si2–Si5", "group": "SiH₃, which leaves", "length_ang": 2.355, "bond_order": 0.95, "charge": 0.36}, {"atoms": "Si2–O1", "group": "OH", "length_ang": 1.682, "bond_order": 0.74, "charge": -0.9, "hydrogen_bonds_accepted": 0, "angle_from_the_leaving_atom": 111}, {"atoms": "Si2–Si3", "group": "SiH₃", "length_ang": 2.348, "bond_order": 0.97, "charge": 0.39, "angle_from_the_leaving_atom": 110}, {"atoms": "Si2–Si4", "group": "SiH₃", "length_ang": 2.355, "bond_order": 0.95, "charge": 0.36, "angle_from_the_leaving_atom": 109}], "highest_filled_eV": -9.275, "lowest_empty_eV": 0.667}, "etchant_with_its_waters": {"molecules": "F⁻ + 2 H₂O", "highest_filled_eV": -10.877, "imaginary_modes_counted_as_real_per_cm": ["32i"]}}, "mechanism": "associative: the centre takes a new group, and the bond breaks afterwards", "lowest_path_found": [{"point": "the reactants' complex", "molecules": "Si₄H₁₀O + F⁻ + 2 H₂O", "free_energy_at_25_C_kJ_per_mol": {"ωB97M-V": 0.2, "PBE0-D3(BJ)": -2.6, "r²SCAN-D4": -5.4, "LC-ωPBE-D3(BJ)": 2.3, "CCSD(T)": 0.3, "ωB97M-V in C-PCM": 3.6}, "energy_without_thermal_terms_by_ωB97M-V_kJ_per_mol": -50.3, "centre": "Si2", "centre's_charge": 0.54, "centre's_neighbours": [{"atoms": "Si2–Si5", "group": "SiH₃, which leaves", "length_ang": 2.357, "bond_order": 0.94, "charge": 0.34}, {"atoms": "Si2–O1", "group": "OH", "length_ang": 1.658, "bond_order": 0.78, "charge": -0.95, "hydrogen_bonds_accepted": 0, "angle_from_the_leaving_atom": 112}, {"atoms": "Si2–Si3", "group": "SiH₃", "length_ang": 2.356, "bond_order": 0.95, "charge": 0.34, "angle_from_the_leaving_atom": 108}, {"atoms": "Si2–Si4", "group": "SiH₃", "length_ang": 2.35, "bond_order": 0.97, "charge": 0.37, "angle_from_the_leaving_atom": 108}]}, {"point": "saddle 1", "what": "Between the two ends of its descents, Si2–F6 forms.", "unstable_mode_per_cm": "107i", "that_mode_mostly_changes": ["Si2–F6"], "free_energy_at_25_C_kJ_per_mol": {"ωB97M-V": 31.8, "PBE0-D3(BJ)": 41.1, "r²SCAN-D4": 32.7, "LC-ωPBE-D3(BJ)": 43.7, "CCSD(T)": 40.1, "ωB97M-V in C-PCM": 29.9}, "energy_without_thermal_terms_by_ωB97M-V_kJ_per_mol": -32.6, "centre": "Si2", "centre's_charge": 0.64, "centre's_neighbours": [{"atoms": "Si2–Si5", "group": "SiH₃, which leaves", "length_ang": 2.351, "bond_order": 0.93, "charge": 0.34}, {"atoms": "Si2–O1", "group": "OH", "length_ang": 1.699, "bond_order": 0.7, "charge": -0.88, "hydrogen_bonds_accepted": 1, "angle_from_the_leaving_atom": 121}, {"atoms": "Si2–Si3", "group": "SiH₃", "length_ang": 2.388, "bond_order": 0.89, "charge": 0.26, "angle_from_the_leaving_atom": 101}, {"atoms": "Si2–Si4", "group": "SiH₃", "length_ang": 2.346, "bond_order": 0.94, "charge": 0.36, "angle_from_the_leaving_atom": 113}, {"atoms": "Si2–F6", "group": "F", "length_ang": 2.153, "bond_order": 0.19, "charge": -0.7, "hydrogen_bonds_accepted": 1, "angle_from_the_leaving_atom": 80}]}, {"point": "intermediate 1", "what": "an adduct", "molecules": "Si₄H₁₀OF⁻ + 2 H₂O", "free_energy_at_25_C_kJ_per_mol": {"ωB97M-V": 16.5, "PBE0-D3(BJ)": 29.0, "r²SCAN-D4": 22.3, "LC-ωPBE-D3(BJ)": 26.1, "CCSD(T)": 25.7, "ωB97M-V in C-PCM": 16.8}, "energy_without_thermal_terms_by_ωB97M-V_kJ_per_mol": -38.7, "centre": "Si2", "centre's_charge": 0.56, "centre's_neighbours": [{"atoms": "Si2–Si5", "group": "SiH₃, which leaves", "length_ang": 2.343, "bond_order": 0.95, "charge": 0.37}, {"atoms": "Si2–O1", "group": "OH", "length_ang": 1.774, "bond_order": 0.56, "charge": -0.91, "hydrogen_bonds_accepted": 1, "angle_from_the_leaving_atom": 102}, {"atoms": "Si2–Si3", "group": "SiH₃", "length_ang": 2.338, "bond_order": 0.96, "charge": 0.38, "angle_from_the_leaving_atom": 118}, {"atoms": "Si2–Si4", "group": "SiH₃", "length_ang": 2.342, "bond_order": 0.95, "charge": 0.37, "angle_from_the_leaving_atom": 116}, {"atoms": "Si2–F6", "group": "F", "length_ang": 2.086, "bond_order": 0.23, "charge": -0.69, "hydrogen_bonds_accepted": 1, "angle_from_the_leaving_atom": 81}]}, {"point": "saddle 2", "what": "Between the two ends of its descents, Si2–Si5 breaks.", "unstable_mode_per_cm": "81i", "that_mode_mostly_changes": ["Si2–Si5"], "free_energy_at_25_C_kJ_per_mol": {"ωB97M-V": 44.9, "PBE0-D3(BJ)": 52.9, "r²SCAN-D4": 48.0, "LC-ωPBE-D3(BJ)": 67.5, "CCSD(T)": 54.6, "ωB97M-V in C-PCM": 40.0}, "energy_without_thermal_terms_by_ωB97M-V_kJ_per_mol": -11.2, "centre": "Si2", "centre's_charge": 1.04, "centre's_neighbours": [{"atoms": "Si2–Si5", "group": "SiH₃, which leaves", "length_ang": 3.278, "bond_order": 0.21, "charge": -0.24}, {"atoms": "Si2–O1", "group": "OH", "length_ang": 1.664, "bond_order": 0.74, "charge": -0.89, "hydrogen_bonds_accepted": 1, "angle_from_the_leaving_atom": 92}, {"atoms": "Si2–Si3", "group": "SiH₃", "length_ang": 2.341, "bond_order": 0.94, "charge": 0.33, "angle_from_the_leaving_atom": 73}, {"atoms": "Si2–Si4", "group": "SiH₃", "length_ang": 2.351, "bond_order": 0.93, "charge": 0.32, "angle_from_the_leaving_atom": 74}, {"atoms": "Si2–F6", "group": "F", "length_ang": 1.675, "bond_order": 0.53, "charge": -0.62, "hydrogen_bonds_accepted": 0, "angle_from_the_leaving_atom": 170}]}, {"point": "intermediate 2", "what": "an intermediate with the bond broken and a new group on the centre", "molecules": "Si₃H₇OF + SiH₃⁻ + 2 H₂O", "free_energy_at_25_C_kJ_per_mol": {"ωB97M-V": 38.7, "PBE0-D3(BJ)": 46.8, "r²SCAN-D4": 38.3, "LC-ωPBE-D3(BJ)": 63.0, "CCSD(T)": 44.3, "ωB97M-V in C-PCM": 34.9}, "energy_without_thermal_terms_by_ωB97M-V_kJ_per_mol": -10.6, "centre": "Si2", "centre's_charge": 1.1, "centre's_neighbours": [{"atoms": "Si2–Si5", "group": "SiH₃, which leaves", "length_ang": 4.084, "bond_order": 0, "charge": -0.21}, {"atoms": "Si2–O1", "group": "OH", "length_ang": 1.641, "bond_order": 0.81, "charge": -0.91, "hydrogen_bonds_accepted": 1, "angle_from_the_leaving_atom": 46}, {"atoms": "Si2–Si3", "group": "SiH₃", "length_ang": 2.36, "bond_order": 0.93, "charge": 0.31, "angle_from_the_leaving_atom": 68}, {"atoms": "Si2–Si4", "group": "SiH₃", "length_ang": 2.352, "bond_order": 0.94, "charge": 0.34, "angle_from_the_leaving_atom": 143}, {"atoms": "Si2–F6", "group": "F", "length_ang": 1.646, "bond_order": 0.58, "charge": -0.6, "hydrogen_bonds_accepted": 0, "angle_from_the_leaving_atom": 108}]}, {"point": "saddle 3", "what": "Between the two ends of its descents, H9 moves from O1 to Si5.", "unstable_mode_per_cm": "700i", "that_mode_mostly_changes": ["Si5–H9", "O1–H9"], "free_energy_at_25_C_kJ_per_mol": {"ωB97M-V": 37.9, "PBE0-D3(BJ)": 42.8, "r²SCAN-D4": 30.9, "LC-ωPBE-D3(BJ)": 60.0, "CCSD(T)": 42.4, "ωB97M-V in C-PCM": 32.3}, "energy_without_thermal_terms_by_ωB97M-V_kJ_per_mol": -2.6, "note": "By ωB97M-V, with the thermal terms, it lies under a neighbouring minimum, and so is no barrier from that side.", "centre": "Si2", "centre's_charge": 1.11, "centre's_neighbours": [{"atoms": "Si2–Si5", "group": "SiH₃, which leaves", "length_ang": 4.068, "bond_order": 0, "charge": -0.09}, {"atoms": "Si2–O1", "group": "OH", "length_ang": 1.626, "bond_order": 0.85, "charge": -0.94, "hydrogen_bonds_accepted": 1, "angle_from_the_leaving_atom": 43}, {"atoms": "Si2–Si3", "group": "SiH₃", "length_ang": 2.362, "bond_order": 0.92, "charge": 0.3, "angle_from_the_leaving_atom": 71}, {"atoms": "Si2–Si4", "group": "SiH₃", "length_ang": 2.354, "bond_order": 0.94, "charge": 0.33, "angle_from_the_leaving_atom": 141}, {"atoms": "Si2–F6", "group": "F", "length_ang": 1.65, "bond_order": 0.57, "charge": -0.6, "hydrogen_bonds_accepted": 0, "angle_from_the_leaving_atom": 110}], "other_changing_bonds": [{"atoms": "O1–H9", "length_ang": 1.151, "bond_order": 0.47}, {"atoms": "Si5–H9", "length_ang": 1.931, "bond_order": 0.44}]}, {"point": "the products' complex", "molecules": "Si₃H₆OF⁻ + SiH₄ + 2 H₂O", "free_energy_at_25_C_kJ_per_mol": {"ωB97M-V": -69.1, "PBE0-D3(BJ)": -46.6, "r²SCAN-D4": -63.5, "LC-ωPBE-D3(BJ)": -49.9, "CCSD(T)": -66.5, "ωB97M-V in C-PCM": -65.5}, "energy_without_thermal_terms_by_ωB97M-V_kJ_per_mol": -116.4, "centre": "Si2", "centre's_charge": 1.13, "centre's_neighbours": [{"atoms": "Si2–Si5", "group": "SiH₄, which leaves", "length_ang": 4.222, "bond_order": 0, "charge": 0.58}, {"atoms": "Si2–O1", "group": "O", "length_ang": 1.589, "bond_order": 1.01, "charge": -1.06, "hydrogen_bonds_accepted": 2}, {"atoms": "Si2–Si3", "group": "SiH₃", "length_ang": 2.37, "bond_order": 0.9, "charge": 0.28}, {"atoms": "Si2–Si4", "group": "SiH₃", "length_ang": 2.37, "bond_order": 0.9, "charge": 0.28}, {"atoms": "Si2–F6", "group": "F", "length_ang": 1.665, "bond_order": 0.55, "charge": -0.61, "hydrogen_bonds_accepted": 0}]}], "barrier": {"at_25_C_kJ_per_mol": {"ωB97M-V": 44.9, "PBE0-D3(BJ)": 55.5, "r²SCAN-D4": 53.4, "LC-ωPBE-D3(BJ)": 67.5, "CCSD(T)": 54.6, "ωB97M-V in C-PCM": 40.0}, "range_over_the_methods_kJ_per_mol": 27.5, "that_range_as_percent_of_ωB97M-V's_barrier": 61, "by_ωB97M-V_it_runs": "from the separate reactants to saddle 2", "its_parts_by_ωB97M-V_kJ_per_mol": {"energy_in_a_vacuum": -119.7, "the_continuum": 108.4, "zero_point_energy": 5.1, "thermal_enthalpy": 0.0, "minus_T_times_entropy": 51.1}, "the_same_rise_by_the_structures'_B3LYP-D4_kJ_per_mol": 72.4}, "rates": [{"celsius": 25, "barrier_by_ωB97M-V_kJ_per_mol": 44.9, "log10_of_the_rate_per_second_with_1_mol_per_L_of_etchant": {"ωB97M-V": 4.9, "PBE0-D3(BJ)": 3.1, "r²SCAN-D4": 3.4, "LC-ωPBE-D3(BJ)": 1.0, "CCSD(T)": 3.2, "ωB97M-V in C-PCM": 5.8}, "log10_of_the_dilute_rate_constant_from_the_separate_reactants_by_ωB97M-V_L_per_mol_s": 4.9}, {"celsius": 80, "barrier_by_ωB97M-V_kJ_per_mol": 54.2, "log10_of_the_rate_per_second_with_1_mol_per_L_of_etchant": {"ωB97M-V": 4.9, "PBE0-D3(BJ)": 3.7, "r²SCAN-D4": 4.4, "LC-ωPBE-D3(BJ)": 1.5, "CCSD(T)": 3.4, "ωB97M-V in C-PCM": 5.6}}], "net_reaction": {"about": "That bond's reaction with the neutral reagent, between separate molecules in the continuum with no explicit water, each at 1 mol/L but for water, which is pure. Against eight measured equilibria, ωB97M-V's net reactions are 28 kJ/mol (109%) too favourable for the four in which HF replaces a borate's OH, and 6 (47%) off on average for the rest. Against the NBS tables (Wagman et al., J. Phys. Chem. Ref. Data 11, Suppl. 2, 1982), ωB97M-V in SMD hydrates a lone HF 14 kJ/mol (43%) too weakly, and a water 4 kJ/mol (16%) too strongly, which by itself makes the side with HF too high.", "smiles": "F + O[Si]([SiH3])([SiH3])[SiH3] >> O[Si](F)([SiH3])[SiH3] + [SiH4]", "free_energy_at_25_C_kJ_per_mol": {"ωB97M-V": -133.3, "PBE0-D3(BJ)": -108.3, "r²SCAN-D4": -126.1, "LC-ωPBE-D3(BJ)": -116.9, "CCSD(T)": -126.3, "ωB97M-V in C-PCM": -134.7}, "energy_without_thermal_terms_by_ωB97M-V_kJ_per_mol": -126.2}, "other_saddles_or_held_points": {"about": "These are the structures' own B3LYP-D4 energies, with no thermal terms, above the reactants' complex. None is on the paths above.", "list": [{"between": ["the reactants' complex", "intermediate 2"], "is_a_saddle": true, "energy_kJ_per_mol": 95.1, "changing_bonds_ang": ["Si–Si 3.08"]}]}, "starts_in_the_search": 8791, "series": ["Si–SiH₃, with OH or SiH₃ on the centre, in which what changes is the number of SiH₃ groups on the centre", "Si(OH)–SiH₃, with SiH₃ or GeH₃ on the centre, in which what changes is the number of GeH₃ groups on the centre", "M(OH) with three M′H₃ groups, one of which leaves, in which what changes is the elements M and M′", "Si(SiH₃)(OH)R–SiH₃, in which what changes is the group R on the centre", "Si(SiH₃)₂(OH)–SiH₃ with each etchant"], "structures_ang": {"the separate cluster": ["O 1.769 0.957 -0.796", "Si 0.400 0.199 -0.180", "Si 0.738 -2.098 -0.523", "Si 0.139 0.630 2.121", "Si -1.545 0.896 -1.312", "H 1.812 1.925 -0.749", "H 1.955 -2.570 0.191", "H -0.440 -2.839 0.001", "H 0.890 -2.403 -1.970", "H 1.317 0.153 2.893", "H -0.026 2.088 2.373", "H -1.073 -0.075 2.619", "H -1.761 2.358 -1.143", "H -2.724 0.178 -0.758", "H -1.449 0.602 -2.767"], "the reactants' complex": ["O -1.663 -0.374 -0.315", "Si -0.106 -0.889 -0.558", "Si 1.431 0.897 -0.615", "Si -0.013 -2.000 -2.625", "Si 0.605 -2.393 1.111", "F -1.940 1.550 1.261", "O -0.251 1.263 3.226", "O -1.364 3.735 -0.045", "H -1.801 0.396 0.335", "H 2.743 0.405 -1.117", "H 0.960 1.981 -1.522", "H 1.648 1.489 0.733", "H 1.356 -2.545 -2.832", "H -0.326 -1.081 -3.753", "H -0.977 -3.133 -2.672", "H 0.579 -1.767 2.460", "H 2.001 -2.832 0.832", "H -0.260 -3.605 1.152", "H 0.616 1.175 2.805", "H -0.887 1.372 2.468", "H -1.571 2.890 0.440", "H -0.781 3.468 -0.770"], "saddle 1": ["O -0.935 -0.558 -1.245", "Si -0.480 -0.359 0.380", "Si -0.380 -2.695 0.865", "Si -2.120 0.387 1.883", "Si 1.697 0.316 0.959", "F -0.580 1.713 -0.197", "O 1.270 -0.183 -3.093", "O 0.862 2.467 -2.234", "H -1.181 0.299 -1.631", "H 0.633 -3.452 0.063", "H -1.671 -3.427 0.670", "H -0.003 -2.915 2.297", "H -3.330 0.834 1.136", "H -2.572 -0.673 2.833", "H -1.655 1.533 2.713", "H 2.468 -0.771 1.635", "H 1.689 1.475 1.895", "H 2.485 0.713 -0.239", "H 0.586 -0.572 -2.516", "H 1.221 0.773 -2.861", "H 0.327 2.222 -1.429", "H 1.669 2.873 -1.884"], "intermediate 1": ["O 1.628 0.485 1.192", "Si 0.334 0.232 0.006", "Si -0.850 -1.376 1.222", "Si -0.601 2.375 -0.136", "Si 1.547 -0.499 -1.861", "F -1.250 -0.133 -1.302", "O -1.930 -2.259 -2.668", "O 0.609 1.401 3.554", "H 2.333 1.090 0.914", "H -2.240 -0.921 1.503", "H -0.233 -1.714 2.539", "H -0.954 -2.651 0.460", "H 0.154 3.404 0.640", "H -0.657 2.863 -1.544", "H -1.998 2.394 0.384", "H 1.228 -1.918 -2.188", "H 1.232 0.306 -3.075", "H 3.027 -0.428 -1.669", "H -1.165 -2.851 -2.630", "H -1.654 -1.464 -2.139", "H 1.014 1.057 2.718", "H 0.427 0.609 4.079"], "saddle 2": ["O -1.226 -0.369 -1.252", "Si -1.226 0.499 0.168", "Si -1.419 -0.765 2.130", "Si 0.138 2.412 0.116", "Si 1.786 -0.536 0.945", "F -2.736 1.207 0.009", "O -0.248 1.022 -3.455", "O 0.067 -2.734 -1.039", "H -0.775 -1.251 -1.268", "H -1.214 -2.214 1.872", "H -2.782 -0.630 2.737", "H -0.448 -0.302 3.155", "H 0.441 2.862 1.501", "H 1.417 2.222 -0.615", "H -0.593 3.527 -0.556", "H 2.936 -0.403 -0.042", "H 2.356 -1.653 1.810", "H 2.132 0.628 1.852", "H 0.696 1.131 -3.264", "H -0.593 0.503 -2.695", "H 0.590 -2.260 -0.352", "H 0.700 -2.898 -1.756"], "intermediate 2": ["O 1.394 0.078 0.020", "Si 0.767 -0.873 1.200", "Si -1.139 -2.063 0.479", "Si 0.462 0.425 3.137", "Si 0.384 -0.789 -2.865", "F 1.888 -2.016 1.583", "O 0.725 2.758 -0.168", "O -1.677 1.950 -1.381", "H 1.138 -0.211 -0.964", "H -0.779 -3.196 -0.411", "H -1.835 -2.618 1.674", "H -2.080 -1.158 -0.228", "H 0.041 -0.437 4.273", "H 1.721 1.126 3.506", "H -0.597 1.437 2.887", "H -0.966 -0.165 -3.219", "H 0.034 -2.229 -3.203", "H 1.116 -0.426 -4.149", "H 0.594 3.108 0.726", "H 1.046 1.836 -0.036", "H -0.855 2.270 -0.943", "H -1.382 1.194 -1.918"], "saddle 3": ["O 0.596 0.568 0.378", "Si 0.592 -0.634 1.474", "Si 0.412 -2.757 0.457", "Si -1.024 -0.195 3.128", "Si 1.200 -0.253 -2.530", "F 2.044 -0.650 2.257", "O -0.757 2.992 -2.545", "O -1.124 2.648 0.203", "H 0.842 0.274 -0.707", "H 1.596 -3.077 -0.385", "H 0.301 -3.803 1.512", "H -0.811 -2.821 -0.385", "H -1.017 -1.247 4.180", "H -0.772 1.121 3.774", "H -2.373 -0.165 2.502", "H 0.774 0.731 -3.610", "H 0.549 -1.509 -3.069", "H 2.633 -0.488 -2.959", "H -0.908 2.877 -1.577", "H -0.232 2.216 -2.801", "H -2.008 2.295 0.384", "H -0.513 1.875 0.322"], "the products' complex": ["O 1.221 0.814 0.429", "Si 1.355 -0.270 -0.725", "Si 0.124 0.287 -2.672", "Si 1.018 -2.490 0.031", "Si -2.461 0.198 1.022", "F 2.915 -0.337 -1.304", "O 1.342 0.017 2.946", "O 0.283 3.212 -0.179", "H 1.286 0.325 1.992", "H -1.293 0.616 -2.361", "H 0.118 -0.833 -3.655", "H 0.723 1.471 -3.351", "H -0.226 -2.629 0.835", "H 0.922 -3.446 -1.110", "H 2.158 -2.931 0.884", "H -1.671 -0.057 2.250", "H -2.044 -0.740 -0.046", "H -3.902 -0.007 1.318", "H -0.679 3.130 -0.106", "H 0.433 -0.228 3.173", "H 0.631 2.301 0.060", "H -2.253 1.595 0.570"]}, "run_times": ["search by a learned potential (OrbMol-v2) plus a model of solvation, 3 runs (12 to 22 atoms): 21 to 1,227 s each on 16 vCPUs (AMD EPYC, Intel Xeon).", "convergence of saddles, with the descents to their ends, by B3LYP-D4 in C-PCM water, in PySCF, 5 runs (22 atoms): 422 to 796 s each on 8 vCPUs (AMD EPYC, Intel Xeon).", "relaxation of the lowest candidates by B3LYP-D4 in C-PCM water, in PySCF, 4 runs (22 atoms): 244 to 379 s each on 8 vCPUs (AMD EPYC, Intel Xeon).", "vibrations by B3LYP-D4 in C-PCM water, in PySCF, 9 runs (15 to 22 atoms): 125 to 665 s each on 16 vCPUs (AMD EPYC, Intel Xeon).", "def2-TZVPD single points in PySCF, in four functionals in SMD water, and in ωB97M-V also in C-PCM and a vacuum, 14 runs (2 to 22 atoms): 11 to 679 s each on 4 vCPUs (AMD EPYC, Intel Xeon).", "relaxation of the lowest candidates by B3LYP-D4 in C-PCM water, in PySCF, 5 runs (2 to 15 atoms): 12 to 141 s each on 4 vCPUs (AMD EPYC, Intel Xeon).", "search by a learned potential (OrbMol-v2) plus a model of solvation, 3 runs (2 to 7 atoms): 11 to 398 s each on 4 vCPUs (AMD EPYC).", "vibrations by B3LYP-D4 in C-PCM water, in PySCF, 4 runs (2 to 12 atoms): 7 to 212 s each on 4 vCPUs (AMD EPYC)."]}